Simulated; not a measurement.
{"formula": "CuAu4Al3", "space_group": "I4/mmm", "property": "Bader charges", "method": {"name": "r²SCAN, with Bader's analysis of the density", "program": "our DFT code", "known_error": "In our tests on over 100 crystals, our DFT code's and VASP's mean charges of an element differed by 0.01 e in the median, and by about 0.3 e at most, in perchlorates, where our DFT code's match a calculation with all the electrons."}, "notes": ["Sites are numbered by element in the order of the structure's list, and are given only where an element's atoms differ by 0.05 e or more.", "A Bader charge is not an oxidation state: in a salt it's usually smaller, and in an alloy it also counts how the atoms share the space.", "Our own script averages the atoms' charges, and gives any maximum of the density on a bond between two like atoms of a non-metal or metalloid to those atoms.", "Electrons between the atoms, as in an electride, count as an atom's unless the density has a maximum there.", "The values leave out spin–orbit coupling."], "values": {"mean_charges_e": {"Cu": 0.3, "Au": -1.49, "Al": 1.88}, "charges_of_unlike_sites_e": {"Al1": 1.83, "Al2": 1.91}, "mean_basin_volumes_Å3": {"Cu": 11.4, "Au": 23.2, "Al": 6.7}}, "structure": {"cell": {"a": 4.532, "c": 12.121}, "sites": [["Cu", "2a", 0, 0, 0], ["Au", "8g", 0, 0.5, 0.1256], ["Al", "2b", 0, 0, 0.5], ["Al", "4e", 0, 0, 0.2445]], "relaxed_in": "r²SCAN", "starting_structure": "a calculated one from the Alexandria database"}, "ground_state": {"method": "r²SCAN", "program": "our DFT code", "energy_above_hull_meV_per_atom": 68, "magnetic_order": "none"}, "run_times": {"this_property": ["Our DFT code, r²SCAN single point with Bader charges (8 atoms, 864 k-points): 26 s on 4 vCPUs (AMD EPYC)."]}}